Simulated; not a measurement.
{"formula": "PbTiO3", "space_group": "P2_1/c", "property": "relaxed structure and formation energy", "method": {"name": "r²SCAN", "program": "dft", "known_error": "On oxides and halides in our tests, it missed measured formation enthalpies by 0.07 eV per atom and volumes by 1% on average. Its competing phases and elements may have used any of our builds. Put on one zero, their energies agreed within 0.13 meV per atom in nine of ten, but about one magnetic run in fifty ended in another state."}, "notes": ["A learned potential took the relaxation's first steps, and DFT finished it. No distortion of lower symmetry was looked for, except any that an order of spins or orbitals brings, so the crystal may be unstable against one.", "The values with spin–orbit coupling rest on a further run, with no atom moved. All the others leave it out. In our tests on four compounds of Pb, formation energies lay 0.12 eV per atom below measured enthalpies on average without the coupling, and 0.03 below with it.", "The hull is built from a list of measured and predicted phases of these elements, in the same method. Most of those were relaxed by a learned potential and then loosely by DFT, which in a few left the potential's cell as it was.", "In our tests the cohesive energies of 22 transition metals missed by 0.4 eV per atom on average, and a compound carries its elements' errors in proportion.", "Without spin–orbit coupling, which lowers free atoms of Tl, Pb, Bi and Po, the cohesive energy is too high.", "A label such as O1 counts that element's sites, in the structure's order.", "The formation energy is relative to fcc Pb, ω-Ti (lower in r²SCAN than its usual form) and O₂ molecules.", "The gap in r²SCAN is typically 20 to 30% too narrow, by our tests.", "With spin–orbit coupling a gap in r²SCAN is usually too narrow, so it needn't be nearer the real one than the gap without."], "values": {"formation_energy_eV_per_atom": -2.421, "energy_above_hull_meV_per_atom": 123, "cohesive_energy_eV_per_atom": 5.63, "band_gap_eV": 2.57, "gap_is_direct": false, "least_direct_gap_eV": 2.6, "density_g_per_cm3": 6.37, "volume_Å3_per_atom": 15.79, "magnetic_order": "none", "formation_energy_with_spin_orbit_eV_per_atom": -2.36, "band_gap_with_spin_orbit_eV": 2.35, "least_direct_gap_with_spin_orbit_eV": 2.38, "dimensions_of_bonding": 3, "is_polar": false, "nearest_neighbours_Å": {"Ti–O": 1.85, "Pb–O": 2.37}, "neighbours": {"Pb": "7 O at 2.37 to 2.98 Å [1 more O at 3.55 Å]", "Ti": "5 O at 1.85 to 1.97 Å [TiO₅ trigonal bipyramid]", "O1": "1 Ti at 1.97 Å and 4 Pb (3 at 2.37 to 2.44 and 1 at 2.98 Å)", "O2": "2 Ti at 1.85 and 1.93 Å (164° apart) and 1 Pb at 2.75 Å", "O3": "2 Ti at 1.87 and 1.94 Å (100° apart) and 2 Pb at 2.52 and 2.95 Å"}, "shortest_distances_of_other_pairs_Å": {"Ti–Ti": 2.91, "Pb–Ti": 3.32, "Pb–Pb": 3.39}, "lowest_mixture_of_other_formulas": [{"formula": "PbTi3O7", "space_group": "P2_1/m", "share_of_atoms": 0.733, "formation_energy_eV_per_atom": -2.979, "structure_is_from": "the Materials Project"}, {"formula": "PbO", "space_group": "P4/nmm", "share_of_atoms": 0.267, "formation_energy_eV_per_atom": -1.248, "structure_is_from": "the Materials Project"}], "energy_above_that_mixture_meV_per_atom": 96}, "measured": ["Measured on PbTiO3 (tetragonal perovskite, P4mm): density 7.97 g/cm³.", "Measured on PbTiO3 (P4mm): density 7.9 g/cm³ (single crystal).", "Measured on PbTiO3 (tetragonal, P4mm): density 7.94 g/cm³ (calculated from crystal structure).", "Measured on PbTiO3 (macedonite, P4mm): formation enthalpy -1198.7 kJ/mol (298.15 K).", "Measured on TiPbO3 (P4mm): formation enthalpy -1191 kJ/mol (single crystal, 298 K, Knudsen effusion mass spectrometry with DSC heat capacities).", "Measured on PbTiO3 (tetragonal, P4mm): formation enthalpy -2.3738 eV/atom (298 K).", "Measured on TiPbO3 (P4mm): volume 12.63 Å³/atom (diffraction).", "Measured on TiPbO3 (P4mm): volume 12.66 Å³/atom (90 K, diffraction).", "Measured on TiPbO3 (P4mm): volume 12.62 Å³/atom (298 K, diffraction)."], "structure": {"cell": {"a": 7.56, "b": 6.72, "c": 6.777, "beta": 113.45}, "sites": [["Pb", "4e", 0.0996, 0.2441, 0.0085], ["Ti", "4e", 0.3326, 0.631, 0.9206], ["O", "4e", 0.0609, 0.5485, 0.8186], ["O", "4e", 0.2968, 0.7395, 0.6565], ["O", "4e", 0.388, 0.1417, 0.4399]], "relaxed_in": "r²SCAN", "before_relaxation": {"source": "a calculated one from the Alexandria database", "space_group": "P2_1/c", "cell": {"a": 7.643, "b": 6.891, "c": 6.781, "beta": 114.08}, "sites": [["Pb", "4e", 0.1007, 0.2479, 0.0163], ["Ti", "4e", 0.3322, 0.6298, 0.9175], ["O", "4e", 0.0597, 0.5475, 0.8094], ["O", "4e", 0.2974, 0.7403, 0.6534], ["O", "4e", 0.3873, 0.1393, 0.4375]]}}, "notes_on_the_results": {"notes": ["Through its 7 O, Pb shares faces with 2 Pb, edges with 2 Pb and 4 Ti, and corners with 4 Pb and 2 Ti. Through its 5 O, Ti shares edges with 4 Pb and 1 Ti, and corners with 2 Pb and 2 Ti (Ti–O–Ti 164°).", "The crystal lies 123 meV per atom above another structure of this formula, a measured one (COD 2107521) in space group P4mm. That structure has a formation energy of −2.544 eV per atom and 13.2 Å³ per atom, and is listed with 5 atoms in its primitive cell. On its own mesh of k-points, that structure's gap is 2.3 eV in r²SCAN.", "No moments survive from a start with parallel spins.", "The band gap is indirect, from Γ to the zone-boundary point k = (0.5, 0, 0). The least direct gap lies at the zone-boundary point k = (0.5, 0, 0). Here k is in the reciprocal axes of the conventional cell."]}, "run_times": {"relaxation_and_ground_state": ["The learned potential PET-MAD, first guess at the structure, which DFT may not use (20 atoms): 14 s on 4 vCPUs (Intel Xeon).", "r²SCAN single point, 2 runs (20 atoms): 7 s (3×3×3 k-mesh) and 42 s (36 k-points, spin-polarised) on 4 vCPUs.", "r²SCAN single point (20 atoms, 120 k-points): 6 s on 16 vCPUs (AMD EPYC).", "r²SCAN relaxation (20 atoms, 36 k-points, 8 steps): 8 s on 16 vCPUs (AMD EPYC).", "r²SCAN single point with band energies, 2 runs (20 atoms, 36 k-points): 16 s (bands at 33 k-points) and 27 s (bands at 93 k-points) on 16 vCPUs (Intel Xeon).", "r²SCAN+SOC single point with band energies, 2 runs (20 atoms, 3×3×3 k-mesh): 11 s (with a search for the band edges over many further k-points) and 14 s (bands at 13 k-points) on 16 vCPUs (AMD EPYC).", "Together these used 26 vCPU-minutes."]}}